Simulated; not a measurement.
{"formula": "Ti3NbO8", "space_group": "C2/m", "property": "effective masses", "method": {"name": "r²SCAN+U without spin–orbit coupling or phonons, as the bare bands' conductivity masses, averaged over each edge's carriers at 300 K", "program": "The DFT code and BoltzTraP2 26.3.1"}, "notes": ["A carrier's mass is the harmonic mean over directions.", "The distance to the next band is the least at one k-point, among the states within 0.1 eV of the edge.", "The masses are averaged over magnetic domains.", "The moments are held in their order, which a real crystal may have lost at 300 K. Another order, even of nearly the same energy, can halve or double a heavy mass.", "Values are capped at 50 mₑ. A heavier mass is only rough, and the interpolation's noise can make it far too light.", "These masses can depend strongly on the U, and with the same U two codes differed by a quarter in one of our tests. Real carriers in such a crystal may hop as small polarons, which are left out.", "The remaining notes are on the crystal's structure and ground state.", "r²SCAN+U can choose the wrong magnetic order, or give one to a crystal that really has none.", "A U can give moments to a compound with one d electron that really has none, as it does the metal SrVO₃, and VO₂, whose ions really pair."], "caution": "Some of these results are doubtful; see the notes after them.", "values": {"electron_mass_mₑ": 1.2, "electron_masses_by_direction_mₑ": {"at 44° from c": 0.75, "along b": 1.3, "at 44° from the normal to the bc plane": 2.4}, "electron_density_of_states_mass_mₑ": 2.3, "effective_density_of_conduction_states_at_300_K_per_cm3": 8.6e+19, "distance_to_the_next_conduction_band_of_its_spin_eV": 0.0, "hole_mass_mₑ": 10, "hole_masses_by_direction_mₑ": {"at 45° from c": 5.7, "along b": 8.5, "at 45° from the normal to the bc plane": "over 50"}, "hole_density_of_states_mass_mₑ": 12, "effective_density_of_valence_states_at_300_K_per_cm3": 1e+21, "distance_to_the_next_valence_band_of_its_spin_eV": 0.09}, "structure": {"cell": {"a": 18.656, "b": 6.01, "c": 4.665, "beta": 90.37}, "sites": [["Ti", "4e", 0.25, 0.25, 0], ["Ti", "4g", 0, 0.2426, 0], ["Ti", "4i", 0.1262, 0, 0.5067], ["Nb", "4i", 0.3761, 0, 0.5051], ["O", "4i", 0.0479, 0, 0.1942], ["O", "4i", 0.2009, 0, 0.8111], ["O", "4i", 0.2977, 0, 0.1961], ["O", "4i", 0.4514, 0, 0.8051], ["O", "8j", 0.0744, 0.2593, 0.705], ["O", "8j", 0.1758, 0.2581, 0.2982]], "relaxed_in": "r²SCAN+U (U = 1.4 eV on Ti)", "starting_structure": "a calculated one from the Alexandria database"}, "ground_state": {"method": "r²SCAN+U", "program": "dft", "energy_above_hull_meV_per_atom": 6, "magnetic_order": "antiferromagnetic"}, "notes_on_the_results": {"notes": ["Holes: 5.74 mₑ at 45° from c, 8.46 along b and 160 at 45° from the normal to the bc plane, with a harmonic mean of 10.0. Their density-of-states mass, with all bands and valleys, is 12.0 mₑ. At the edge's own wavevector, the next band of its spin lies 0.14 eV lower. Among the states within 0.1 eV of the edge, that vertical distance falls to about 0.09 eV.", "The gap of these bands, 0.37 eV, is well under HSE06's, 1.04, but HSE06 can overstate the gaps of such compounds, so either may be the nearer.", "The real crystal may be a metal, without these band edges.", "The magnetic cell is twice as large as the crystal's primitive cell. That folds the bands, so the next band can be the same one, brought from another wavevector."], "on_the_method": {"known_error": "We have no test on magnets or on bands as narrow as its holes', whose masses depend strongly on the functional and the U, and whose real carriers often hop as small polarons."}}, "run_times": {"this_property": ["r²SCAN+U single point with band energies, 6 runs (48 atoms, 75 k-points, spin-polarised): from 54 s (bands at 1 k-point) to 4.6 min (bands at 320 k-points) on 16 vCPUs (AMD EPYC), summing to 19 min.", "BoltzTraP2, band interpolation and Boltzmann transport (48 atoms, 18 bands, 588 irreducible k-points): 7 s on 4 vCPUs (Intel Xeon).", "Together these used 5.0 vCPU-hours."]}}